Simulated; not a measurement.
{"formula": "SnP2S6", "space_group": "R3", "property": "relaxed structure and ground state", "method": {"name": "r²SCAN+D4", "program": "dft", "in_general": "The crystal is relaxed with density functional theory in a plane-wave PAW code, using r²SCAN+D4, with spin. That is r²SCAN, a meta-GGA functional, with the D4 correction for dispersion forces. DFT starts from a learned potential's guess (PET-MAD or PET-OMat) where that lies near the starting structure, and from the starting structure too where the guess goes far. A few collinear magnetic orders are tried wherever a moment survives, and the relaxation keeps the starting symmetry unless such an order lowers it. All this is at 0 K, for perfectly ordered crystals, without zero-point energy, spin–orbit coupling or a Hubbard U. D4 adds an attraction between pairs of atoms, whose strength goes by their elements, their numbers of neighbours and their estimated charges, and a term for triples. For many elements the pairs' strength can change abruptly with the number of neighbours, which put steps of up to 40 meV per atom in the energies of their measured crystals as we scaled the cells. Such steps turned up with Be, Na, Mg, K, Ca, Cr, Mn, Fe, Co, Ni, Rb, Sr, Tc, Ru, Pd, In, Sn, Cs, Ba, Eu, Re, Os, Tl and Pb, though seldom with some of them. Smaller ones, of up to about 7 meV per atom, also turned up with some of the other elements, most often Mo and W."}, "notes": ["The dispersion term of r²SCAN+D4 can change abruptly with an atom's number of neighbours. As we scaled measured crystals' cells, this put steps of up to 7 meV per atom in the energies of some with Sn. We didn't check this crystal or its elements' references for such a step. One could make its cell and energy wrong."], "values": {"volume_Å3_per_atom": 22.81, "density_g_per_cm3": 3.02, "formation_energy_eV_per_atom": -0.371, "band_gap_eV": 1.59, "least_direct_gap_eV": 1.76, "magnetic_order": "none"}, "structure": {"cell": {"a": 6.023, "c": 19.607}, "sites": [["Sn", "3a", 0, 0, 0], ["P", "3a", 0, 0, 0.2762], ["P", "3a", 0, 0, 0.3893], ["S", "9b", 0.0136, 0.3392, 0.084], ["S", "9b", 0.0145, 0.6773, 0.9153]], "relaxed_in": "r²SCAN+D4", "starting_structure": "a calculated one from the Materials Project", "before_relaxation": {"space_group": "R3", "cell": {"a": 6.059, "c": 20.255}, "sites": [["Sn", "3a", 0, 0, 0], ["P", "3a", 0, 0, 0.2782], ["P", "3a", 0, 0, 0.3877], ["S", "9b", 0.0183, 0.3397, 0.0816], ["S", "9b", 0.0191, 0.6808, 0.9179]]}}, "notes_on_the_results": {"notes": ["Relaxed SnP₂S₆: space group R3, 9 atoms in the primitive cell, 22.81 Å³ per atom, 3.02 g/cm³", "Neighbours: Sn has 6 S at 2.59 Å [SnS₆ octahedron, angles 83 to 99°]. P1 has 3 S at 2.03 Å and 1 P at 2.22 Å. P2 has 3 S at 2.03 Å and 1 P at 2.22 Å. S1 has 1 P at 2.03 Å and 1 Sn at 2.59 Å (P–S–Sn 104°). S2 has 1 P at 2.03 Å and 1 Sn at 2.59 Å (P–S–Sn 104°).", "The strongest bonds, judged by their lengths, form layers, and the shortest contact between those is S–S at 3.78 Å.", "Formation energy: −0.371 eV per atom, from grey Sn (space group Fd-3m), black P (space group Cmce; measured enthalpies usually start from red P or else from white P, which lies higher) and orthorhombic S₈ (space group Fddd).", "Magnetism: no moments survive from a start with parallel spins.", "Band gap (r²SCAN+D4): 1.59 eV, indirect, from a point near k = (0.68, −0.34, 0.25) to Γ. The least direct gap is 1.76 eV, at a point near k = (0.35, 0.31, 0). Here k is in the reciprocal axes of the conventional cell."]}, "run_times": {"this_calculation": ["r²SCAN+D4 single point (9 atoms, 50 k-points, spin-polarised): 6 s on 4 vCPUs (AMD EPYC).", "r²SCAN+D4 relaxation (9 atoms, 50 k-points, 8 steps): 8 s on 4 vCPUs (AMD EPYC).", "r²SCAN+D4 relaxation (9 atoms, 200 k-points, 2 steps): 5 s on 16 vCPUs (AMD EPYC).", "r²SCAN+D4 single point with band energies, 3 runs (9 atoms, 4×4×4 k-mesh): from 7 s (bands at 47 k-points) to 8 s (bands at 60 k-points) on 4 vCPUs (AMD EPYC), summing to 23 s.", "Together these used 3.8 vCPU-minutes."]}}